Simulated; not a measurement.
{"formula": "KMoO2(PO4)", "space_group": "Fddd", "property": "electronic permittivity and Born charges", "method": {"name": "HSE06 perturbation theory, with the ions held, on the structure from r²SCAN", "program": "dft", "known_error": "In our tests of HSE06 on 19 crystals without moments, the electronic permittivity was typically 2% from the measured one, and at worst 35% too low."}, "notes": ["The indices and the reflectance, at normal incidence, hold well below the gap and above the vibrations, and the polarisability is by Clausius and Mossotti's relation. A single permittivity is a mean over directions, and the single index and the reflectance follow from the mean electronic permittivity. The principal indices are listed lowest first, and the birefringence is their spread.", "Tensors have x along a and y in the plane of a and b, and a Born tensor is that of the atom at its site's listed position, with a row for each direction of the field. An element's sites are numbered in the structure's order.", "The structure's stability wasn't tested in HSE06.", "The remaining notes are on the crystal's structure and ground state.", "In a wide-gap oxide of Ti, V, Nb, Ta, Mo or W, the gap in r²SCAN is typically 0 to 15% below the measured edge of absorption, by our tests."], "structure": {"origin_choice": 2, "cell": {"a": 11.142, "b": 12.373, "c": 15.503}, "sites": [["K", "16e", 0.3444, 0.125, 0.125], ["Mo", "16f", 0.125, 0.4029, 0.125], ["P", "16g", 0.125, 0.125, 0.4908], ["O", "32h", 0.0337, 0.0683, 0.4294], ["O", "32h", 0.0627, 0.0387, 0.7061], ["O", "32h", 0.0781, 0.3158, 0.2027]], "relaxed_in": "r²SCAN", "starting_structure": "a calculated one from the Materials Project"}, "values": {"electronic_permittivity": 2.83, "refractive_index": 1.68, "principal_refractive_indices": [1.629, 1.685, 1.729], "birefringence": 0.1, "reflectance_below_the_gap": 0.065, "electronic_polarisability_Å3_per_formula_unit": 12.1, "electronic_permittivity_tensor": [[2.84, 0, 0], [0, 2.65, 0], [0, 0, 2.99]], "born_charges_e": [{"site": "K", "mean": 1.26, "tensor": [[1.18, 0, 0], [0, 1.24, 0.16], [0, 0.01, 1.38]]}, {"site": "Mo", "mean": 5.14, "tensor": [[5.52, 0, 1.15], [0, 4.19, 0], [0.72, 0, 5.72]]}, {"site": "P", "mean": 4.12, "tensor": [[4.26, 1.63, 0], [-0.29, 3.72, 0], [0, 0, 4.38]]}, {"site": "O1", "mean": -2.13, "tensor": [[-3.28, -0.44, -1.56], [-0.17, -1.18, -0.24], [-1.45, -0.2, -1.93]]}, {"site": "O2", "mean": -1.88, "tensor": [[-1.31, 0.23, -0.08], [-0.04, -2.27, -0.98], [-0.08, -1.14, -2.05]]}, {"site": "O3", "mean": -1.25, "tensor": [[-0.88, -0.32, 0.15], [-0.4, -1.12, 0.7], [0.39, 0.78, -1.75]]}]}, "ground_state": {"method": "r²SCAN", "program": "dft", "energy_above_hull_meV_per_atom": 0, "magnetic_order": "none"}, "run_times": {"this_property": ["HSE06 single point (36 atoms, 9 k-points): 35 s on 16 vCPUs (AMD EPYC).", "HSE06 DFPT permittivity and Born charges with their ground state (36 atoms, 9 k-points, further k-points of its own for the field's response): 66 s on 32 vCPUs (AMD EPYC).", "Together these used 45 vCPU-minutes."]}}